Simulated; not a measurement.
{"formula": "Zr12Co6In", "space_group": "Im-3", "property": "plasma frequency and Fermi velocity", "method": {"name": "r²SCAN", "program": "The DFT code and BoltzTraP2 26.3.1", "known_error": "In our tests on 28 metals, its plasma frequencies missed the measured ones by 13% in the median and were mostly too high, most of all in the magnets Fe and FeSn, at 1.7 and 2.6 times the measured."}, "notes": ["BoltzTraP2 interpolated the bands from 647 irreducible k-points. The sums over the Fermi surface are at 300 K, without spin–orbit coupling. The plasma frequency is Drude's, unscreened. All electrons are taken to have one mean free path λ, which isn't calculated. Correlations that make electrons heavier are left out.", "The remaining notes are on the crystal's structure and ground state.", "r²SCAN puts the magnetic metals Cr, Fe and Co too low in energy beside many of their compounds, so one that has been made can seem unstable, most of all where that element is among its competing phases."], "structure": {"cell": {"a": 9.009}, "sites": [["Zr", "24g", 0, 0.1862, 0.3037], ["Co", "12e", 0.1376, 0, 0.5], ["In", "2a", 0, 0, 0]], "relaxed_in": "r²SCAN", "starting_structure": "a calculated one from the Alexandria database"}, "values": {"plasma_frequency_eV": 2.0, "rms_fermi_velocity_1e5_m_per_s": 1.58, "resistivity_times_mean_free_path_1e-16_ohm_m2": 22.3}, "ground_state": {"method": "r²SCAN", "program": "dft", "energy_above_hull_meV_per_atom": 105, "magnetic_order": "none"}, "notes_on_the_results": {"notes": ["On their own k-mesh, these sums have 1.19 states per eV and atom at the Fermi level."]}, "run_times": {"this_property": ["r²SCAN single point with band energies (19 atoms, 5×5×5 k-mesh, bands at 18 k-points): 29 s on 4 vCPUs (Intel Xeon).", "r²SCAN single point with band energies, 8 runs (19 atoms, 5×5×5 k-mesh): from 18 s (bands at 45 k-points) to 2.0 min (bands at 647 k-points) on 16 vCPUs (Intel Xeon), summing to 8.2 min.", "BoltzTraP2, band interpolation and Boltzmann transport, 5 runs (19 atoms): from 3 s (10 bands, 18 irreducible k-points) to 11 s (13 bands, 647 irreducible k-points) on 4 vCPUs (Intel Xeon), summing to 29 s.", "Together these used 2.3 vCPU-hours."]}}